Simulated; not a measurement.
{"formula": "Ag", "space_group": "Fm-3m", "property": "the elastic constants, and the bulk, shear and Young's moduli", "method": {"name": "small strains, starting from the crystal as relaxed in vdW-DF3-opt2", "program": "VASP 6.6.1", "run_in": "vdW-DF3-opt2", "as_run": ["VASP strained the relaxed crystal, in vdW-DF3-opt2."], "in_general": "The cell is strained slightly along each independent direction, its atoms are relaxed, and the elastic constants are read from the stresses, in the ground state's own method and magnetic order. The moduli are Hill's means for a dense polycrystal at 0 K. They say how a perfect crystal gives at first, and nothing of when it yields or breaks. Our DFT code, VASP or ABINIT gives the forces and stresses, and our own scripts fit the constants to them. Outside our DFT code they also relax the atoms, and they correct VASP's stress for its cutoff."}, "notes": ["VASP strained the relaxed crystal, in vdW-DF3-opt2."], "values": {"bulk_modulus_in_GPa": 106, "shear_modulus_in_GPa": 31, "Young's_modulus_in_GPa": 85}, "structure": {"cell": {"a": 4.096}, "sites": [["Ag", "4a", 0, 0, 0]], "relaxed_in": "vdW-DF3-opt2", "starting_structure": "a measured one from the Crystallography Open Database"}, "notes_on_the_results": {"notes": ["Elastic constants in GPa (atoms relaxed under strains of about 2%): C₁₁ = 128, C₁₂ = 95.3, C₄₄ = 47.1.", "A polycrystal, by Hill's mean: bulk modulus 106 GPa, shear modulus 30.9 GPa, Young's modulus 84.6 GPa, Poisson's ratio 0.37."]}, "run_times": {"this_calculation": ["The learned potential PET-OMat, finite-difference Hessian to precondition DFT's relaxation, 2 runs (1 atom): 1 s each on 4 vCPUs (AMD EPYC).", "VASP, vdW-DF3-opt2 relaxation in a fixed cell for the elastic constants, 2 runs (1 atom, 28×28×28 k-mesh, 1 step): 95 s to 1.7 min each on 16 vCPUs.", "Together these used 53 vCPU-minutes."]}}